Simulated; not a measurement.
{"formula": "MnSbS2", "space_group": "R-3m", "property": "Bader charges", "method": {"name": "r²SCAN, with Bader's analysis of the density", "program": "our DFT code", "known_error": "In our tests on over 100 crystals, our DFT code's and VASP's mean charges of an element differed by 0.01 e in the median, and by about 0.3 e at most, in perchlorates, where our DFT code's match a calculation with all the electrons."}, "notes": ["A Bader charge is not an oxidation state: in a salt it's usually smaller, and in an alloy it also counts how the atoms share the space.", "Our own script averages the atoms' charges, and gives any maximum of the density on a bond between two like atoms of a non-metal or metalloid to those atoms.", "Electrons between the atoms, as in an electride, count as an atom's unless the density has a maximum there.", "The values leave out spin–orbit coupling.", "The remaining notes are on the crystal's structure and ground state.", "Without a U, r²SCAN can turn an insulating sulfide or selenide with moments into a metal, as r²SCAN did GaV₄S₈ in our tests, though most such metals had no gap in HSE06 either.", "r²SCAN can give a metal moments that are too large, or that the real one lacks, and can choose the wrong order."], "values": {"mean_charges_e": {"Mn": 1.33, "Sb": 0.47, "S": -0.9}, "mean_basin_volumes_Å3": {"Mn": 9.8, "Sb": 29.2, "S": 23.4}}, "structure": {"cell": {"a": 3.503, "c": 24.198}, "sites": [["Mn", "3a", 0, 0, 0], ["Sb", "3b", 0, 0, 0.5], ["S", "6c", 0, 0, 0.3889]], "relaxed_in": "r²SCAN", "starting_structure": "a calculated one from the Alexandria database"}, "ground_state": {"method": "r²SCAN", "program": "our DFT code", "energy_above_hull_meV_per_atom": 144, "magnetic_order": "ferromagnetic"}, "run_times": {"this_property": ["Our DFT code, r²SCAN single point with Bader charges (4 atoms, 3,136 k-points, spin-polarised): 19 s on 16 vCPUs (AMD EPYC)."]}}